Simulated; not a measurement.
{"material": "amorphous As₄₃Te₃₂Se₂₅", "nominal_atomic_percent": {"As": 43.0, "Se": 25.0, "Te": 32.0}, "how_its_cells_were_made": "A learned potential (a NEP) cooled 6 melts of about 99 atoms (starting temperature 1200 K) at 0.7 K/ps, under 0.3 GPa, and another, PET-MAD, annealed them. VASP, in r²SCAN+rVV10 without spin, then relaxed each glass's atoms and volume at 0 K. The melts were cooled under a load, which was chosen to bring six trial glasses near their measured densities. So fast a quench leaves more disorder than a real glass has, and the composition may really crystallise or unmix.", "cell": "Number 2 of 6. One cell's values scatter about the glass's.", "atoms_in_the_cell": {"As": 42, "Se": 25, "Te": 32}, "structure": {"method": "A learned potential's quench, last relaxed in r²SCAN+rVV10 by our DFT code.", "cubic_cell_side_angstrom": 14.477, "positions_angstrom": {"As": [[6.29, 8.45, 1.8], [14.1, 7.11, 7.67], [13.8, 3.69, 6.0], [10.45, 5.58, 13.85], [6.23, 13.77, 13.61], [8.97, 12.18, 3.9], [10.81, 5.83, 2.64], [0.76, 12.52, 10.9], [8.2, 6.3, 8.79], [2.68, 3.77, 4.45], [4.25, 4.96, 2.85], [5.65, 5.93, 13.71], [2.78, 5.74, 9.82], [13.89, 12.25, 2.49], [5.68, 11.88, 5.39], [5.3, 8.37, 4.1], [4.82, 7.37, 9.85], [1.53, 1.81, 2.51], [12.32, 4.52, 10.41], [7.54, 7.64, 6.85], [4.24, 2.13, 9.23], [7.15, 0.65, 7.82], [3.56, 0.48, 2.12], [8.92, 7.44, 3.15], [13.96, 1.22, 11.65], [12.69, 2.0, 1.45], [12.71, 6.46, 13.18], [3.22, 7.24, 3.14], [9.03, 13.66, 7.07], [6.89, 13.9, 9.96], [6.37, 2.71, 0.8], [6.2, 3.67, 9.34], [0.29, 9.28, 3.66], [13.21, 10.05, 5.46], [13.14, 9.94, 1.87], [10.66, 13.92, 14.21], [11.09, 8.18, 8.08], [11.41, 11.51, 8.44], [11.87, 7.96, 10.41], [4.13, 1.91, 0.15], [7.44, 10.78, 0.16], [12.97, 13.4, 11.5]], "Se": [[9.3, 11.48, 1.58], [12.76, 12.74, 13.8], [1.42, 0.3, 10.42], [6.79, 6.13, 1.34], [12.42, 12.03, 4.45], [4.84, 0.4, 10.8], [6.92, 13.46, 4.02], [13.2, 13.01, 8.03], [3.25, 3.64, 10.92], [0.26, 0.94, 0.65], [5.53, 12.15, 0.81], [8.17, 10.33, 5.18], [0.49, 4.91, 4.27], [7.87, 12.28, 12.7], [8.25, 2.42, 9.1], [14.24, 7.59, 10.01], [1.43, 11.39, 3.44], [4.43, 10.62, 3.71], [10.36, 5.87, 7.74], [13.65, 4.39, 12.42], [7.67, 0.73, 0.49], [9.84, 13.15, 9.28], [5.24, 8.02, 7.5], [6.78, 3.84, 13.16], [0.15, 4.76, 8.01]], "Te": [[3.63, 5.3, 6.4], [3.55, 11.83, 8.4], [11.44, 1.93, 13.62], [3.0, 4.26, 0.63], [7.41, 5.94, 4.73], [4.1, 10.86, 12.42], [10.38, 8.78, 4.84], [10.87, 0.93, 6.25], [9.46, 8.06, 13.84], [11.75, 10.56, 10.91], [8.89, 8.73, 9.57], [9.32, 3.12, 5.53], [7.21, 7.71, 12.3], [9.76, 3.44, 2.81], [0.31, 10.86, 7.47], [3.86, 13.71, 6.13], [12.13, 6.29, 4.83], [1.02, 1.68, 6.52], [6.21, 11.53, 8.97], [4.73, 1.53, 4.22], [11.12, 14.44, 2.26], [12.35, 1.98, 9.71], [14.06, 6.59, 0.94], [3.77, 8.47, 0.86], [0.39, 9.11, 0.03], [2.69, 6.93, 12.18], [5.96, 3.79, 6.7], [1.77, 12.05, 13.36], [9.85, 4.68, 11.5], [1.83, 8.25, 6.92], [0.14, 0.43, 4.26], [2.92, 9.22, 10.34]]}}, "density": {"method": "The volume that VASP's r²SCAN+rVV10 gave after the learned potential's quench.", "known_error": "It was about 4% under the measured density in 32 chalcogenide glasses and films.", "g_per_cm3": 5.04}, "thermal_conductivity": {"method": "Calculated by the harmonic theory of Allen and Feldman, in r²SCAN+rVV10 without spin, by our plane-wave PAW DFT code. That relaxed the cell's atoms again at its volume, to 0.003 eV/Å, and found its force constants by perturbation theory, at 300 eV and Γ. They were interpolated to 4×4×4 wavevectors. The long-ranged forces of the Born charges are left out in this cell, where the filled and empty levels at that k-point, which may be a defect's, lie within 0.5 eV, and the levels there are smeared by 0.05 eV. A mode's diffusivity sums its couplings to the others by the heat flux, and we gave that sum's delta function a Gaussian's standard deviation of 0.33 meV, which is four spacings of the lower half of the modes. The modes have Bose–Einstein statistics, and the structure is frozen at every temperature. Anharmonicity, the long free paths of sound waves, any electrons' heat and a film's interfaces are left out.", "known_error": "It usually reads low, and it failed its check on changes. For about 35 chalcogenide glasses and films at room temperature, it gave a median of about 0.75 of the measured value, and 0.6 to 1.15 for eight in ten. Most bulk selenides read about 0.7, as did Ge₂Sb₂Te₅, the best-measured film, while one laboratory's films and two Te-rich glasses mostly read high. It followed the changes among bulk Ge–Ga–Se glasses, but among like tellurides it did worse than assuming none. Other temperatures are unchecked, and many such glasses soften or crystallise below 600 K.", "at_300_k_w_per_m_k": 0.137, "along_x_y_and_z_at_300_k_w_per_m_k": [0.127, 0.161, 0.124], "by_temperature_w_per_m_k": {"100 K": 0.128, "150 K": 0.134, "200 K": 0.136, "250 K": 0.137, "300 K": 0.137, "400 K": 0.138, "500 K": 0.138, "600 K": 0.138}}, "run_times": ["r²SCAN+rVV10 relaxation, perturbation theory and Allen–Feldman sums in our DFT code (99 atoms): 1,007 s on 16 vCPUs (AMD EPYC)."]}